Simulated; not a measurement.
{"formula": "CeRu2Al10", "space_group": "Cmcm", "property": "Bader charges", "method": {"name": "r²SCAN, with Bader's analysis of the density", "program": "our DFT code", "known_error": "In our tests on over 100 crystals, our DFT code's and VASP's mean charges of an element differed by 0.01 e in the median, and by about 0.3 e at most, in perchlorates, where our DFT code's match a calculation with all the electrons."}, "notes": ["Sites are numbered by element in the order of the structure's list, and are given only where an element's atoms differ by 0.05 e or more.", "A Bader charge is not an oxidation state: in a salt it's usually smaller, and in an alloy it also counts how the atoms share the space.", "Our own script averages the atoms' charges, and gives any maximum of the density on a bond between two like atoms of a non-metal or metalloid to those atoms.", "Electrons between the atoms, as in an electride, count as an atom's unless the density has a maximum there.", "The remaining notes are on the crystal's structure and ground state.", "r²SCAN leaves the 4f electron of trivalent Ce at the Fermi level, which can make an insulator a metal. A partly filled 4f shell has several states in r²SCAN, and a calculation can end in one that is up to 0.1 eV per atom above the lowest.", "r²SCAN can give a metal moments that are too large, or that the real one lacks, and can choose the wrong order."], "values": {"mean_charges_e": {"Ce": 1.28, "Ru": -5.06, "Al": 0.88}, "charges_of_unlike_sites_e": {"Al1": 1.19, "Al2": 0.81, "Al3": 0.84, "Al4": 0.64, "Al5": 0.94}, "mean_basin_volumes_Å3": {"Ce": 20.5, "Ru": 36.1, "Al": 11.9}}, "structure": {"cell": {"a": 9.054, "b": 10.264, "c": 9.118}, "sites": [["Ce", "4c", 0, 0.1228, 0.25], ["Ru", "8d", 0.25, 0.25, 0], ["Al", "8e", 0.2276, 0, 0], ["Al", "8f", 0, 0.1611, 0.601], ["Al", "8f", 0, 0.3776, 0.0517], ["Al", "8g", 0.1488, 0.6299, 0.25], ["Al", "8g", 0.2276, 0.3647, 0.25]], "relaxed_in": "r²SCAN", "starting_structure": "a measured one from the Crystallography Open Database"}, "ground_state": {"method": "r²SCAN", "program": "our DFT code", "energy_above_hull_meV_per_atom": 0, "magnetic_order": "antiferromagnetic"}, "run_times": {"this_property": ["Our DFT code, r²SCAN single point with Bader charges, with its SCF unconverged (52 atoms, 128 k-points, spin-polarised): 13 min on 16 vCPUs (AMD EPYC).", "Our DFT code, r²SCAN single point with Bader charges (52 atoms, 128 k-points, spin-polarised): 20 min on 32 vCPUs (AMD EPYC).", "Together these used 14 vCPU-hours."]}}